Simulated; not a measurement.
{"formula": "RbNbOBr4", "space_group": "C2", "property": "electric field gradients and quadrupole couplings", "method": {"name": "r²SCAN+rVV10", "program": "dft", "known_error": "In our tests on 74 crystals, 83 quadrupole couplings of various elements lay typically 10% from the measured ones, and within 25% four times in five, though small ones can be far off."}, "notes": ["The gradients are for atoms at rest. Vzz is the tensor's principal value of largest size. A coupling is the size of eQVzz/h, for the isotope's tabulated quadrupole moment Q (Stone, IAEA, INDC(NDS)-0833, 2021). A site's number counts its element's sites in the structure's order.", "The remaining notes are on the crystal's structure and ground state.", "The gap of a halide in r²SCAN+rVV10 is typically 25 to 35% too narrow, by our tests."], "structure": {"cell": {"a": 13.089, "b": 4.034, "c": 7.834, "beta": 108.17}, "sites": [["Rb", "2a", 0, 0, 0], ["Nb", "2b", 0, 0.568, 0.5], ["O", "2b", 0, 0.0032, 0.5], ["Br", "4c", 0.142, 0.4947, 0.343], ["Br", "4c", 0.148, 0.4964, 0.8026]], "relaxed_in": "r²SCAN+rVV10", "starting_structure": "a calculated one, made by putting other elements into a structure from the Materials Project or the Crystallography Open Database and relaxing it with the learned potential PET-OMat"}, "values": {"sites": {"Rb": {"Vzz_1e21_V_per_m2": 2.35, "asymmetry": 0.62, "isotope": "87Rb", "quadrupole_coupling_size_MHz": 7.57, "highest_NQR_line_MHz": 4.02}, "Nb": {"Vzz_1e21_V_per_m2": -12.9, "asymmetry": 0.19, "isotope": "93Nb", "quadrupole_coupling_size_MHz": 99.9, "highest_NQR_line_MHz": 16.6}, "O": {"Vzz_1e21_V_per_m2": -1.84, "asymmetry": 0.32, "isotope": "17O", "quadrupole_coupling_size_MHz": 1.14, "highest_NQR_line_MHz": 0.335}, "Br1": {"Vzz_1e21_V_per_m2": 19.4, "asymmetry": 0.45, "Vzz_axis": "towards a neighbouring Nb", "isotope": "79Br", "quadrupole_coupling_size_MHz": 145, "highest_NQR_line_MHz": 74.8}, "Br2": {"Vzz_1e21_V_per_m2": 20.7, "asymmetry": 0.36, "Vzz_axis": "towards a neighbouring Nb", "isotope": "79Br", "quadrupole_coupling_size_MHz": 154, "highest_NQR_line_MHz": 78.7}}}, "ground_state": {"method": "r²SCAN+rVV10", "program": "dft", "energy_above_hull_meV_per_atom": 2, "magnetic_order": "none"}, "notes_on_the_results": {"notes": ["By Löwdin's projections, Br1's p orbital along the axis of Vzz holds 1.67 electrons, and the two across it 1.85 each on average; Br2's p orbital along the axis of Vzz holds 1.68 electrons, and the two across it 1.86 each on average. These counts move charge from anions to cations, so they compare only between sites with like neighbours, and to about 0.03 electron. In our tests an imbalance of under 0.2 electron followed the gradient poorly."]}, "run_times": {"this_property": ["r²SCAN+rVV10 single point with electric field gradients (7 atoms, 225 k-points): 48 s on 4 vCPUs (Intel Xeon).", "r²SCAN+rVV10 single point (7 atoms, 225 k-points): 50 s on 4 vCPUs (Intel Xeon).", "Together these used 6.5 vCPU-minutes."]}}